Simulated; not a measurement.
{"formula": "TaMnCoGa", "space_group": "F-43m", "property": "band gap under pressure", "method": {"name": "r²SCAN, from cells of slightly less and more volume with the shape and atoms relaxed, at 0 K", "program": "dft", "known_error": "In our tests of r²SCAN on nine mostly stiff crystals without moments, the gap's dE/d ln V was on average 1.0 eV from the measured one and its dE/dP 7 meV per GPa, though a soft crystal's error per GPa can be many times that."}, "notes": ["The slopes leave out spin–orbit coupling, which can change them.", "The remaining notes are on the crystal's structure and ground state.", "r²SCAN puts the magnetic metals Cr, Fe and Co too low in energy beside many of their compounds, so one that has been made can seem unstable, most of all where that element is among its competing phases.", "In an intermetallic compound, boride, carbide or silicide of a transition metal, the gap in r²SCAN can be too wide as well as too narrow."], "caution": "Some of these results are doubtful; see the notes after them.", "values": {"gap_slope_with_pressure_meV_per_GPa": 2.8, "gap_slope_with_log_volume_eV": -0.66, "least_direct_gap_slope_with_log_volume_eV": -0.02, "hydrostatic_bulk_modulus_GPa": 233}, "structure": {"cell": {"a": 5.894}, "sites": [["Ta", "4a", 0, 0, 0], ["Mn", "4c", 0.25, 0.25, 0.25], ["Co", "4d", 0.75, 0.75, 0.75], ["Ga", "4b", 0.5, 0.5, 0.5]], "relaxed_in": "r²SCAN", "starting_structure": "a calculated one from the Open Quantum Materials Database"}, "ground_state": {"method": "r²SCAN", "program": "dft", "energy_above_hull_meV_per_atom": 139, "band_gap_eV": 0.19, "band_gap_with_spin_orbit_eV": 0.14, "magnetic_order": "none"}, "notes_on_the_results": {"notes": ["With 1% less and more volume (steps of 0.01 in ln V), and the shape and atoms relaxed, the pressure changes by +2.38 and −2.28 GPa, which is a bulk modulus of 233 GPa.", "The r²SCAN gap changes by +7 meV when squeezed and by −6 meV when stretched, so dE/d ln V is −0.66 eV and dE/dP is 2.8 meV per GPa.", "The least direct gap changes by 0 meV when squeezed and by 0 meV when stretched, so its dE/d ln V is −0.02 eV and its dE/dP is 0.1 meV per GPa.", "A slope of under 1 eV in the volume is within the method's error, so even its sign is unsure."]}, "run_times": {"this_property": ["r²SCAN relaxation in a fixed cell, 3 runs (4 atoms, 9×9×9 k-mesh, 1 step): 9 s each on 4 vCPUs (AMD EPYC), summing to 27 s.", "r²SCAN single point with band energies, 2 runs (4 atoms, 432 k-points, bands at 97 k-points): 9 to 10 s each on 4 vCPUs (AMD EPYC).", "Together these used 3.1 vCPU-minutes."]}}